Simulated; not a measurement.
{"formula": "Hf3Pd4Bi4", "space_group": "I-42m", "property": "dielectric response", "method": {"name": "r²SCAN perturbation theory, at 0 K", "program": "dft", "known_error": "In our tests of r²SCAN on salts of Pb or Bi, without spin–orbit coupling, the static permittivity was typically 17% from the measured one and up to 68% (12 crystals), and the electronic permittivity was typically 26% too low where it was over 10 (6 crystals)."}, "notes": ["The indices and the reflectance, at normal incidence, hold well below the gap and above the vibrations, and the polarisability is by Clausius and Mossotti's relation. A single permittivity is a mean over directions, and the single index and the reflectance follow from the mean electronic permittivity. The principal indices are listed lowest first, and the birefringence is their spread.", "Tensors have x along a and y in the plane of a and b, and a Born tensor is that of the atom at its site's listed position, with a row for each direction of the field. An element's sites are numbered in the structure's order.", "The listed frequencies are harmonic, at Γ and transverse, with each degenerate set given once. Stability away from Γ wasn't calculated.", "The static permittivity is for a cell that keeps its shape, so it leaves out any part from a piezoelectric strain.", "The remaining notes are on the crystal's structure and ground state.", "Without spin–orbit coupling, the gap in r²SCAN of a compound of Pb, Bi or Po can be far wider than the real one, as it is in PbTe and Bi₂Te₃."], "caution": "Some of these results are doubtful; see the notes after them.", "structure": {"cell": {"a": 6.47, "c": 12.633}, "sites": [["Hf", "2a", 0, 0, 0], ["Hf", "4d", 0, 0.5, 0.25], ["Pd", "8i", 0.2327, 0.2327, 0.1304], ["Bi", "4c", 0, 0.5, 0], ["Bi", "4e", 0, 0, 0.2689]], "relaxed_in": "r²SCAN", "starting_structure": "a calculated one from the Open Quantum Materials Database"}, "values": {"static_permittivity": 24.9, "electronic_permittivity": 21.6, "ionic_permittivity": 3.27, "refractive_index": 4.65, "principal_refractive_indices": [4.571, 4.685, 4.685], "birefringence": 0.114, "reflectance_below_the_gap": 0.417, "electronic_polarisability_Å3_per_formula_unit": 55.1, "static_permittivity_tensor": [[25.3, 0, 0], [0, 25.3, 0], [0, 0, 24.0]], "electronic_permittivity_tensor": [[21.9, 0, 0], [0, 21.9, 0], [0, 0, 20.9]], "born_charges_e": [{"site": "Hf1", "mean": 3.11, "tensor": [[3.59, 0, 0], [0, 3.59, 0], [0, 0, 2.15]]}, {"site": "Hf2", "mean": 2.91, "tensor": [[2.7, 0.18, 0], [-0.18, 2.7, 0], [0, 0, 3.34]]}, {"site": "Pd", "mean": -2.76, "tensor": [[-2.76, 0, 0.32], [0, -2.76, 0.32], [-0.28, -0.28, -2.76]]}, {"site": "Bi1", "mean": 0.25, "tensor": [[1.19, 0, 0], [0, -0.25, 0], [0, 0, -0.19]]}, {"site": "Bi2", "mean": 0.8, "tensor": [[0.55, 0.27, 0], [0.27, 0.55, 0], [0, 0, 1.3]]}], "infrared_active_frequencies_cm-1": [69, 85, 88, 88, 100, 109, 116, 141, 142, 166, 166, 170, 171, 182], "permittivity_that_each_adds": [0.01, 0.0, 0.02, 0.1, 0.1, 0.23, 0.01, 0.14, 0.16, 0.0, 0.41, 0.68, 0.85, 0.53], "other_optical_frequencies_cm-1": [72, 90, 111, 150, 160, 167, 176], "highest_polar_longitudinal_frequency_cm-1": 187}, "ground_state": {"method": "r²SCAN", "program": "dft", "energy_above_hull_meV_per_atom": 0, "magnetic_order": "none"}, "notes_on_the_results": {"notes": ["The k-mesh may be coarse for the vibrations. It wasn't refined further, since a small error in their forces would change the static permittivity by under 4%.", "The least direct gap is only 0.83 eV in r²SCAN, whose gaps are usually too narrow, and spin–orbit coupling is left out, so the electronic permittivity and the figures that follow from it may be far off.", "Of the 3.27 that the ions add to the mean permittivity, 0.85 comes from the vibration at 171 cm⁻¹ (kinetic energy 75% Pd and 15% Hf), 0.68 from that at 170 cm⁻¹ (61% Pd, 24% Bi and 15% Hf) and 0.53 from that at 182 cm⁻¹ (65% Pd, 23% Bi and 12% Hf). The lowest vibration that adds 0.1 or more is at 88 cm⁻¹ (71% Bi and 28% Pd), and adds 0.10. The polar vibrations' mean frequency, weighted by what each adds and taken over inverse squares, is 151 cm⁻¹.", "The lowest optical vibration's kinetic energy is 81% Bi and 16% Pd, and the highest one's 65% Pd, 23% Bi and 12% Hf."]}, "run_times": {"this_property": ["r²SCAN DFPT Γ-point phonons, permittivity and Born charges with their ground state (11 atoms, 5×5×5 k-mesh, 7×7×7 k-mesh for the density and further k-points of its own for the field's response): 4.4 min on 16 vCPUs (Intel Xeon)."]}}